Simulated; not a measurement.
{"formula": "La3SbS6", "space_group": "Cmc2_1", "property": "surface energy and band edges", "of": {"face": "(1 3 1)", "terminations": ["S, with 0.5 S (out of 2 S) at 0.14 Å and S at 0.72 Å beneath it as cut", "1.5 S (out of 2 S), with S at 0.58 Å beneath it as cut"]}, "method": {"name": "r²SCAN+rVV10 on a slab", "program": "dft"}, "notes": ["The cut isn't flat, but goes round some atoms.", "The slab's two sides differ, so its energy and stress are their means, and any pair of numbers is in the order of the terminations.", "The slab is bare and stoichiometric. A learned potential (PET-OMat) chose its cut.", "The values leave out spin–orbit coupling.", "The remaining notes are on the crystal's structure and ground state.", "The gap in r²SCAN+rVV10 is typically 20 to 30% too narrow, by our tests."], "caution": "Some of these results are doubtful; see the notes after them.", "structure": {"cell": {"a": 11.065, "b": 13.846, "c": 7.078}, "sites": [["La", "4a", 0, 0.0998, 0], ["La", "8b", 0.186, 0.3979, 0.0814], ["Sb", "4a", 0, 0.326, 0.6091], ["S", "4a", 0, 0.2699, 0.2306], ["S", "4a", 0, 0.4849, 0.8358], ["S", "8b", 0.162, 0.2412, 0.7846], ["S", "8b", 0.1638, 0.024, 0.2892]], "relaxed_in": "r²SCAN+rVV10", "starting_structure": "a calculated one from the Alexandria database", "slab": {"atoms": 200, "thickness_A": 18.2, "surface_cell": {"a": 13.13, "b": 22.68, "gamma": 85.7}}}, "values": {"mean_surface_energy_J_per_m2": null, "ionisation_energy_eV": null, "electron_affinity_eV": null}, "ground_state": {"method": "r²SCAN+rVV10", "program": "dft", "energy_above_hull_meV_per_atom": 49, "magnetic_order": "none"}, "notes_on_the_results": {"notes": ["As cut, the slab has an electric field inside, from a polar cut or from charge that passes between its sides, and it wasn't relaxed. Another termination of this face needn't have one. Such a field tilts a slab's levels, and makes its energy depend on its thickness. So its figures are unreliable, and none is given as a value.", "The cut breaks 9.4 La–S (2.82 to 3.18 Å) and 1.7 Sb–S (2.72 to 2.79 Å) bonds per nm², besides 1.0 Sb–S (3.26 Å) contacts, for the two new faces together."], "on_the_method": {"known_error": "None applies, since it gives no value."}}, "run_times": {"this_property": ["The learned potential PET-OMat, first guess at the structure, which DFT may not use (20 atoms): 9 s on 4 vCPUs (AMD EPYC).", "The learned potential PET-OMat, screening and relaxations of candidate slabs, 5 runs (at most 128 atoms): from 61 s (1 face) to 10 min (13 faces) on 16 vCPUs (AMD EPYC), summing to 20 min.", "r²SCAN+rVV10 single point, 15 runs: from 11 s (20 atoms, 60 k-points) to 7.6 min (100 atoms, 25 k-points, cell with vacuum) on 16 vCPUs (AMD EPYC), summing to 25 min.", "r²SCAN+rVV10 single point, 4 runs (20 atoms): from 18 s (3×3×3 k-mesh) to 38 s (28 k-points) on 4 vCPUs (AMD EPYC), summing to 2.0 min.", "r²SCAN+rVV10 single point (200 atoms, 15 k-points, cell with vacuum): 22 min on 32 vCPUs (Intel Xeon).", "r²SCAN+rVV10 relaxation in a fixed cell, 4 runs (cell with vacuum): from 27 s (40 atoms, 6 k-points, 6 steps) to 3.8 min (60 atoms, 8 k-points, 7 steps) on 16 vCPUs (AMD EPYC), summing to 6.0 min.", "r²SCAN+rVV10 single point with band energies (60 atoms, 12 k-points, bands at 14 k-points, cell with vacuum): 96 s on 16 vCPUs (AMD EPYC).", "r²SCAN+rVV10 single point with band energies, 2 runs (20 atoms, bands at 1 k-point): 15 s (16 k-points) and 19 s (3×3×3 k-mesh) on 4 vCPUs (AMD EPYC).", "HSE06 single point with band energies (20 atoms, 16 k-points, bands at 4 k-points): 1.9 min on 16 vCPUs (Intel Xeon).", "HSE06 single point (40 atoms, 6 k-points, cell with vacuum): 2.2 min on 16 vCPUs (AMD EPYC).", "Together these used 27 vCPU-hours.", "These runs were for 7 cuts of its faces together."]}}